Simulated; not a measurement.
{"formula": "Ba3Au4In4", "space_group": "Immm", "property": "optical response and colour of a metal", "method": {"name": "r²SCAN", "program": "dft", "known_error": "In our tests on 21 metals, its reflectance near 633 nm missed the measured one by 4 percentage points in the median, but by 19 to 28 in copper, TiN and AuAl₂, and in an earlier test by 38 in VN."}, "notes": ["The spectrum is that of independent particles, without local fields or spin–orbit coupling. The free electrons' damping isn't calculated, but taken as 0.1 eV. The transitions between bands are smeared by 0.1 eV, and their lifetimes, which would smooth peaks and dips, are left out.", "A reflectance is a flat surface's at normal incidence, and the colour is that of its mirror reflection in daylight. They and ε are means over polarisations. The film is free-standing and has that mean ε, and the sunlight is AM1.5G. The sphere is far smaller than the wavelength, and a value for a range is a mean over photon energy. The dip is the lowest clear local minimum from 390 to 750 nm, and its place is only rough.", "r²SCAN puts the filled d bands of Au too high, so any transitions from them begin too low, in a true metal by some tenths of an eV.", "The lowest plasmon is taken as the first energy at which ε₁ rises through zero with an ε₂ under 2, or under 5 if that zero is sharp. The strongest peak of energy loss can lie far higher. Over 8 eV ε₁ often grazes zero, so the plasmon can be many eV wide, and another zero could have counted. Its energy hasn't been tested against measurement."], "structure": {"cell": {"a": 4.656, "b": 8.087, "c": 16.004}, "sites": [["Ba", "2a", 0, 0, 0], ["Ba", "4j", 0.5, 0, 0.3812], ["Au", "4h", 0, 0.2025, 0.5], ["Au", "4i", 0, 0, 0.2206], ["In", "8l", 0, 0.3076, 0.324]], "relaxed_in": "r²SCAN", "starting_structure": "a calculated one from the Alexandria database"}, "values": {"unscreened_plasma_energy_of_free_electrons_eV": 3.38, "least_unscreened_plasma_energy_over_polarisations_eV": 3.3, "polarisation_of_plasmon_and_onset": "none, as they are those of the mean ε", "lowest_plasmon_eV": 10.23, "interband_onset_eV": null, "reflectance_percent": {"450 nm": 55, "550 nm": 52, "633 nm": 51, "650 nm": 52}, "permittivity_at_633_nm": {"ε1": -0.98, "ε2": 16}, "dip_in_reflectance": {"wavelength_nm": 630, "reflectance_percent": 51}, "interband_ε2": {"0.5 eV": 65, "0.75 eV": 46, "1 eV": 35, "1.25 eV": 27, "1.5 eV": 21, "2 eV": 16, "3 eV": 11, "5 eV": 5.1}, "plasmonic_quality_−ε1/ε2_at_633_nm": 0.06, "colour_CIELAB": {"L*": 78, "a*": 0, "b*": -2, "C*": 2}, "sunlight_absorbed_by_an_opaque_piece_percent": 41, "daylight_through_a_10_nm_film_percent": 27, "width_of_hyperbolic_range_eV": 0.0, "absorption_of_a_small_sphere_in_water_um2_per_um3": {"400 to 700 nm": 18, "700 to 1350 nm": 6.1}, "mean_interband_ε2_from_800_to_2500_nm": 37}, "ground_state": {"method": "r²SCAN", "program": "dft", "energy_above_hull_meV_per_atom": 13, "magnetic_order": "none"}, "notes_on_the_results": {"notes": ["The free electrons' plasma energy is 3.38 eV (3.5 along a, 3.3 along b and 3.3 along c). With the transitions between bands, the lowest plasmon lies at 10.23 eV, where the mean ε₁ rises through zero and ε₂, with the free electrons' part, is 1.2.", "The mean ε₂ of the transitions between bands is already over 1 at 0.3 eV, the lowest energy that is looked at, so no onset is given. A clear window, in which it stays under 1 just above the plasmon, is looked for only where the plasmon lies under 5 eV.", "At 633 nm, by axis, ε is 1.7 + 15i along a, −2.3 + 14i along b and −2.4 + 19i along c. Depending on the polarisation, it reflects 47% along a, 51% along b and 55% along c, a contrast of 8 points.", "The absorption of a small sphere of it in water has no strong, clear peak between 0.5 and 5 eV, but rises to 93 μm² per μm³ by 5 eV. The sphere's plasmon needs ε₁ near −3.5 and a small ε₂.", "From 1.54 eV to 2.34 eV, ε₁ is negative for one polarisation and positive for another, and that is the widest of several such stretches. But to count as hyperbolic it has to be larger in size than ε₂ in both, and no such range is 0.05 eV wide. Within that stretch it comes nearest at 2.04 eV, where ε is 2.2 + 16i along a, −1.3 + 14i along b and −3.6 + 20i along c."]}, "run_times": {"this_property": ["r²SCAN single point with independent-particle optics (11 atoms, 192 k-points, 96-point k-mesh for the optics, 178 bands, k·p interpolation between the k-points): 2.2 min on 4 vCPUs (AMD EPYC)."]}}